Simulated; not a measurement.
{"formula": "NiIr2F9", "space_group": "P321", "property": "Mössbauer parameters", "of": {"nucleus": "193Ir"}, "method": {"name": "r²SCAN", "program": "dft", "known_error": "These runs use the DFT code's usual PAW data, as the ground state did."}, "notes": ["The hyperfine field rests on the calculated magnetic order, leaves out its orbital and dipolar parts, which can be as large, and isn't given as a value. It has hardly been tested at this nucleus, and may be several times off.", "Spin–orbit coupling is left out, which can move the gradients at and beside Ir. In our tests it moved some heavy elements' by next to nothing, and Bi's in Bi₂Se₃ by over half.", "The gradients are those of the magnetic state, whose order, uneven filling of the orbitals or slight distortion can give a site a gradient or an asymmetry that the structure's symmetry forbids.", "The gradient at Ir depends on how its open d shell is filled, which spin–orbit coupling, left out here, can change. In our tests on four salts of Fe with nearly degenerate d orbitals, the splittings were mostly 1.6 to 3 times too large.", "The remaining notes are on the crystal's structure and ground state.", "r²SCAN+U can choose the wrong magnetic order, or give one to a crystal that really has none."], "caution": "The crystal's structure or ground state is in some doubt; see the notes after the results.", "values": {"sites": {"Ir": {"isomer_shift_mm_per_s": -2.57, "quadrupole_splitting_mm_per_s": 2.58, "Vzz_1e21_V_per_m2": 16.7, "asymmetry": 0, "Vzz_axis": "along c", "contact_hyperfine_field_T": null}}}, "structure": {"cell": {"a": 4.969, "c": 7.185}, "sites": [["Ni", "1a", 0, 0, 0], ["Ir", "2d", "1/3", "2/3", 0.3376], ["F", "3f", 0.6522, 0, 0.5], ["F", "6g", 0.0382, 0.3358, 0.1769]], "relaxed_in": "r²SCAN+U (U = 2.4 eV on Ni)", "starting_structure": "a calculated one, made by putting other elements into a structure from the Materials Project or the Crystallography Open Database and relaxing it with the learned potential PET-OMat"}, "ground_state": {"method": "r²SCAN+U", "program": "dft", "energy_above_hull_meV_per_atom": 56, "magnetic_order": "ferrimagnetic"}, "notes_on_the_results": {"notes": ["The parameters are for atoms at rest. Velocities are for the γ ray of 73 keV. They are calculated without the U, on the structure and in the magnetic order that r²SCAN+U gave. The splitting has the sign of eQVzz, for the ground level's tabulated quadrupole moment Q of +751 mb (Stone, IAEA, INDC(NDS)-0833, 2021).", "At Ir the calculation gives a contact hyperfine field of +20.8 T, counted as positive along the crystal's net spin moment.", "By Löwdin's projections in the DFT code, Ir's d orbitals hold 6.91 electrons, and dxy + dx²−y² − (dxz + dyz)/2 − dz² is +0.26, with z along the axis of Vzz. These counts move charge from anions to cations, so they compare only between sites with like neighbours, and to about 0.03 electron. A positive imbalance makes Vzz more positive, but uneven p orbitals, which aren't counted, often outweigh it.", "The isomer shift is against Ir metal, from the density at the nucleus by a straight line that is fitted to the measured shifts of 7 sites. So few sites make the known error itself unsure, and five of them are complex ions, which we calculated in salts of our own choice.", "The remaining notes are on the crystal's structure and ground state.", "The electrons with a U may settle in several states, and this is the lowest that a search found in this cell.", "The ground state's Fermi level lies about 0.2 eV below a gap of about 1.9 eV, with 1 hole between them for every 12 atoms.", "The crystal comes out as a metal with its U, which suits insulators: a U favours moments, and an order of charges or orbitals that would open a gap can be missed.", "We don't give the band gap with spin–orbit coupling, which is in doubt."]}, "run_times": {"this_property": ["r²SCAN single point with electric field gradients (12 atoms, 1,521 k-points, spin-polarised): 5.3 min on 4 vCPUs (Intel Xeon).", "r²SCAN single point with electric field gradients on a coarser k-mesh as a check (12 atoms, 700 k-points, spin-polarised): 98 s on 4 vCPUs (Intel Xeon).", "r²SCAN single point (12 atoms, 72 k-points, spin-polarised): 23 s on 4 vCPUs (AMD EPYC).", "r²SCAN single point, 2 runs (12 atoms, 700 k-points, spin-polarised): 29 to 34 s each on 16 vCPUs (AMD EPYC).", "Together these used 46 vCPU-minutes."]}}